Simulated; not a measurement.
{"formula": "AgSnSeS", "space_group": "P4mm", "property": "relaxed structure and formation energy", "method": {"name": "r²SCAN+rVV10", "program": "dft"}, "notes": ["The values with spin–orbit coupling rest on a further run, with no atom moved. All the others leave it out.", "The hull is built from a list of measured and predicted phases of these elements, in the same method. Most of those were relaxed by a learned potential and then loosely by DFT, which in a few left the potential's cell as it was.", "In our tests the cohesive energies of 22 transition metals missed by 0.4 eV per atom on average, and a compound carries its elements' errors in proportion.", "The states at the Fermi level are averaged over about 0.1 eV.", "The formation energy is relative to fcc Ag, grey Sn, trigonal Se and orthorhombic S₈.", "Our list of phases has no other structure of this formula, so none was compared."], "values": {"formation_energy_eV_per_atom": -0.272, "energy_above_hull_meV_per_atom": 102, "cohesive_energy_eV_per_atom": 3.38, "band_gap_eV": 0.0, "states_at_fermi_level_per_eV_per_atom": 0.3, "unenhanced_sommerfeld_coefficient_mJ_per_K2_per_mol_of_atoms": 0.72, "density_g_per_cm3": 6.13, "volume_Å3_per_atom": 22.87, "magnetic_order": "none", "formation_energy_with_spin_orbit_eV_per_atom": -0.267, "band_gap_with_spin_orbit_eV": 0.0, "states_at_fermi_level_with_spin_orbit_per_eV_per_atom": 0.3, "dimensions_of_bonding": 3, "is_polar": true, "nearest_neighbours_Å": {"Sn–S": 2.44, "Ag–S": 2.74, "Ag–Se": 2.78}, "neighbours": {"Ag": "4 S at 2.74 Å and 2 Se at 2.78 and 3.40 Å [AgS₄Se₂ octahedron, uneven bonds, angles 84 to 96°]", "Sn": "1 S at 2.44 Å and 4 Se at 2.80 Å [SnSSe₄ square pyramid]", "Se": "2 Ag at 2.78 and 3.40 Å and 4 Sn at 2.80 Å", "S": "1 Sn at 2.44 Å and 4 Ag at 2.74 Å"}, "shortest_distances_of_other_pairs_Å": {"Ag–Ag": 3.85, "Sn–Sn": 3.85, "Ag–Sn": 3.86}, "lowest_mixture_of_other_formulas": [{"formula": "AgSnSe2", "space_group": "R-3m", "share_of_atoms": 0.5, "formation_energy_eV_per_atom": -0.357, "structure_is_from": "the Materials Project"}, {"formula": "SnS2", "space_group": "P-3m1", "share_of_atoms": 0.375, "formation_energy_eV_per_atom": -0.521, "structure_is_from": "the Materials Project"}, {"formula": "Ag", "share_of_atoms": 0.125}], "energy_above_that_mixture_meV_per_atom": 102}, "structure": {"cell": {"a": 3.848, "c": 6.179}, "sites": [["Ag", "1a", 0, 0, 0], ["Sn", "1b", 0.5, 0.5, 0.4431], ["Se", "1a", 0, 0, 0.5508], ["S", "1b", 0.5, 0.5, 0.0479]], "relaxed_in": "r²SCAN+rVV10", "before_relaxation": {"source": "a calculated one from the Alexandria database", "space_group": "Cm", "cell": {"a": 6.709, "b": 4.975, "c": 6.656, "beta": 102.92}, "sites": [["Ag", "2a", 0, 0, 0], ["Sn", "2a", 0.4416, 0, 0.4334], ["Se", "2a", 0.8636, 0, 0.5701], ["S", "2a", 0.3953, 0, 0.061]]}}, "notes_on_the_results": {"notes": ["DFT reaches this structure both by itself and after a learned potential has taken the relaxation's first steps. No distortion of lower symmetry was looked for, except any that an order of spins or orbitals brings, so the crystal may be unstable against one.", "The crystal's relaxation began in space group Cm with 4 atoms in the primitive cell, and ended within 0.03 Å of the higher symmetry of space group P4mm.", "Through its 2 Se and 4 S, Ag shares edges with 4 Ag and 4 Sn, and corners with 6 Ag (Ag–S/Se–Ag 168 to 180°) and 4 Sn. Through its 4 Se and 1 S, Sn shares edges with 4 Ag and 4 Sn, and corners with 4 Ag and 4 Sn (Sn–Se–Sn 153°).", "No lower state came from starting with parallel spins."], "on_the_method": {"known_error": "On compounds with a large volume per atom in our tests, it missed measured formation enthalpies by 0.06 eV per atom and volumes by 1.7% on average. Its competing phases and elements may have used any of our builds. Put on one zero, their energies agreed within 0.13 meV per atom in nine of ten, but about one magnetic run in fifty ended in another state."}}, "run_times": {"relaxation_and_ground_state": ["The learned potential PET-MAD, first guess at the structure, which DFT may not use (4 atoms): 12 s on 4 vCPUs (AMD EPYC).", "r²SCAN+rVV10 single point, 5 runs (4 atoms): from 10 s (384 k-points, light settings) to 20 s (384 k-points, spin-polarised, light settings) on 4 vCPUs (Intel Xeon), summing to 77 s.", "r²SCAN+rVV10 relaxation, 3 runs (4 atoms): from 27 s (392 k-points, 7 steps) to 69 s (2,268 k-points, 6 steps) on 16 vCPUs (Intel Xeon), summing to 2.2 min.", "r²SCAN+rVV10 relaxation, 2 runs (4 atoms): 17 s (150 k-points, 5 steps) and 27 s (147 k-points, 10 steps) on 4 vCPUs (Intel Xeon).", "r²SCAN+rVV10 single point with band energies (4 atoms, 500 k-points, bands at 624 k-points): 19 s on 16 vCPUs (Intel Xeon).", "r²SCAN+rVV10 single point with density of states (4 atoms, 1,575 k-points): 25 s on 16 vCPUs (Intel Xeon).", "r²SCAN+rVV10+SOC single point with density of states (4 atoms, 1,575 k-points): 57 s on 16 vCPUs (Intel Xeon).", "Together these used 71 vCPU-minutes."]}}